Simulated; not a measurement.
{"formula": "LuPo", "space_group": "Fm-3m", "property": "plasma frequency and Fermi velocity", "method": {"name": "r²SCAN+rVV10", "program": "The DFT code and BoltzTraP2 26.3.1", "known_error": "In our tests on 28 metals, its plasma frequencies missed the measured ones by 13% in the median and were mostly too high, most of all in the magnets Fe and FeSn, at 1.7 and 2.6 times the measured."}, "notes": ["BoltzTraP2 interpolated the bands from 120 irreducible k-points. The sums over the Fermi surface are at 300 K, without spin–orbit coupling. The plasma frequency is Drude's, unscreened. All electrons are taken to have one mean free path λ, which isn't calculated. Correlations that make electrons heavier are left out.", "The remaining notes are on the crystal's structure and ground state.", "A real form can lie above another if it is made at high pressure or temperature. DFT can also misrank two forms, as r²SCAN puts rutile above anatase, and hcp Co above bcc.", "Nearly all the compounds of Po from which the hull is built are copies of like elements' compounds, so a missing competing phase is likelier than usual."], "caution": "The crystal's structure or ground state is in some doubt; see the notes after the results.", "structure": {"cell": {"a": 6.171}, "sites": [["Lu", "4a", 0, 0, 0], ["Po", "4b", 0.5, 0.5, 0.5]], "relaxed_in": "r²SCAN+rVV10", "starting_structure": "a measured one from the Crystallography Open Database"}, "values": {"plasma_frequency_eV": 5.68, "rms_fermi_velocity_1e5_m_per_s": 7.38, "resistivity_times_mean_free_path_1e-16_ohm_m2": 12.1}, "ground_state": {"method": "r²SCAN+rVV10", "program": "dft", "energy_above_hull_meV_per_atom": 173, "magnetic_order": "none"}, "notes_on_the_results": {"notes": ["On their own k-mesh, these sums have 0.67 states per eV and atom at the Fermi level.", "The remaining notes are on the crystal's structure and ground state.", "Another structure of this formula, one built by analogy with a form of LuTe, in space group P-6m2, lies 114 meV per atom below the crystal."]}, "run_times": {"this_property": ["r²SCAN+rVV10 single point with band energies, 3 runs (2 atoms, 9×9×9 k-mesh): from 6 s (bands at 56 k-points) to 12 s (bands at 320 k-points) on 4 vCPUs (AMD EPYC), summing to 26 s.", "BoltzTraP2, band interpolation and Boltzmann transport, 2 runs (2 atoms, 4 bands): 8 s (56 irreducible k-points) and 10 s (120 irreducible k-points) on 4 vCPUs (AMD EPYC).", "Together these used 2.9 vCPU-minutes."]}}